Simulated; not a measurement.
{"formula": "Ba5Ag2Bi", "space_group": "I4/mcm", "property": "magnetic moments under pressure", "method": {"name": "r²SCAN, from cells of slightly less and more volume with the shape and atoms relaxed, at 0 K", "program": "dft", "known_error": "In our tests of r²SCAN on three strongly magnetic metals, the net moment's fall with pressure was within 12% of the measured one in two of them, but three times too small in YFe₂, and in 29 crystals whose d ln m/d ln V was 1 or more, another meta-GGA found no magnetic order in half, and typically differed by a factor of two in the rest."}, "notes": ["The values leave out spin–orbit coupling.", "The remaining notes are on the crystal's structure and ground state.", "r²SCAN can give a metal moments that are too large, or that the real one lacks, and can choose the wrong order."], "caution": "Some of these results are doubtful; see the notes after them.", "structure": {"cell": {"a": 9.136, "c": 15.831}, "sites": [["Ba", "4c", 0, 0, 0], ["Ba", "16l", 0.166, 0.666, 0.1444], ["Ag", "8h", 0.3801, 0.8801, 0], ["Bi", "4a", 0, 0, 0.25]], "relaxed_in": "r²SCAN", "starting_structure": "a calculated one from the Alexandria database"}, "values": {"log_moment_slope_with_log_volume": 0.0, "hydrostatic_bulk_modulus_GPa": 20.2}, "ground_state": {"method": "r²SCAN", "program": "dft", "energy_above_hull_meV_per_atom": 24, "magnetic_order": "ferromagnetic", "kind_of_order_is_decided_in_this_method": false}, "notes_on_the_results": {"notes": ["With 2% less and more volume (steps of 0.02 in ln V), and the shape and atoms relaxed, in the same magnetic order, the pressure changes by +0.42 and −0.39 GPa, which is a bulk modulus of 20.2 GPa. Each 1% of volume changes a by 0.23% and c by 0.53%.", "The integral of the spin density's size, which is 0.20 μB per atom, changes by −0.12% when squeezed and by −0.10% when stretched, so d ln m/d ln V is 0.00. The net moment changes by −0.028 and +0.028 μB per formula unit.", "Its elastic constants didn't settle whether the structure is mechanically stable, and these results are for it with its symmetry kept.", "The remaining notes are on the crystal's structure and ground state.", "The magnetic order is undecided, since a rougher run with opposed spins, which are slight within the atomic spheres, ended near or below parallel spins and wasn't followed up.", "A distortion to a lower symmetry strains the crystal by up to 0.7% and shifts atoms by up to 0.02 Å, which is averaged out in the structure that is given."]}, "run_times": {"this_property": ["r²SCAN relaxation in a fixed cell, 6 runs (16 atoms, 128 k-points, spin-polarised): from 67 s (1 step) to 2.6 min (3 steps) on 16 vCPUs, summing to 11 min."]}}